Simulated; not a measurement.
{"formula": "LaNbO4", "space_group": "C2/c", "property": "point defect", "of": {"defect": "Zr on La's site"}, "method": {"name": "r²SCAN supercell at one k-point, searched from several starting structures in PBEsol, corrected for its size, and set against HSE06's band edges", "program": "VASP 6.6.1, with our DFT code for the band edges and the permittivity, and pydefect 0.10.1 for the correction", "known_error": "Twenty donors' levels were 0.15 eV from measured ones on average, but the seven deeper than 0.1 eV were 0.4 off and the worst 1.4; formation energies were 0.5 eV off for Schottky and Frenkel pairs, nearly all in halides, and a like calculation of neutral oxygen vacancies was 0.8 eV off."}, "notes": ["Charges from +1 to −3 were calculated, in a supercell of 60 atoms whose images lie 10.3 Å apart. There, at one mean-value k-point, away from Γ, VASP relaxed 18 defect structures with PBEsol, and then, with r²SCAN, the best at each charge that the defect held. A relaxation stops, often at its first step in the second functional, once it is predicted to gain under 4 meV more in the first or 8 meV in the second, and that gain is counted. One that runs out of steps may have up to 50 meV left. The size correction (after Kumagai and Oba) uses a static permittivity of 14 to 41 by axis.", "Where Zr has a partly filled d or f shell, its levels are less sure, since r²SCAN misplaces such a shell.", "The remaining notes are on the crystal's structure and ground state.", "In a wide-gap oxide of Ti, V, Nb, Ta, Mo or W, the gap in r²SCAN is typically 0 to 15% below the measured edge of absorption, by our tests."], "caution": "Some of these results are doubtful; see the notes after them.", "structure": {"cell": {"a": 7.401, "b": 11.563, "c": 5.241, "beta": 131.53}, "sites": [["La", "4e", 0, 0.1287, 0.25], ["Nb", "4e", 0, 0.6069, 0.25], ["O", "8f", 0.1497, 0.2949, 0.6602], ["O", "8f", 0.2386, 0.4665, 0.179]], "relaxed_in": "r²SCAN", "starting_structure": "a measured one from the Crystallography Open Database"}, "values": {"host_band_gap_eV": 5.37, "stable_charges": [1, 0], "further_charges_may_be_stable": true, "transition_levels": [{"charges": "+1/0", "above_valence_band_eV": 4.31, "below_conduction_band_eV": 1.05, "kind": "electron localised at the defect"}], "formation_energy_with_fermi_level_at_valence_band_top_eV": {"+1": -2.93, "0": 1.38}, "formation_energy_with_fermi_level_in_mid_gap_eV": -0.25, "growth_for_these_energies": {"favours_the_defect": "most", "chemical_potentials_from_elements_at_0_K_eV": {"Zr": -4.18, "La": -5.12}, "in_equilibrium_with": ["solid NbO₂ from the Materials Project", "solid ZrO₂ from the Materials Project"]}, "unpaired_electrons": {"+1": 0, "0": 1}, "capture_of_a_carrier": {"charge_before": 0, "captures": "hole", "zero_phonon_line_eV": 4.31, "relaxation_energy_eV": 0.96, "mean_phonon_energy_meV": 74, "huang_rhys_factor": 13.1, "classical_barrier_to_nonradiative_capture_eV": 2.91, "emission_peak_if_radiative_eV": 3.35, "emission_width_at_300_K_eV": 0.66}}, "ground_state": {"method": "r²SCAN", "program": "our DFT code", "energy_above_hull_meV_per_atom": 0, "magnetic_order": "none"}, "notes_on_the_results": {"notes": ["Aligned by the mean electrostatic potential, HSE06's valence-band top lies 0.69 eV below r²SCAN's, and its conduction-band bottom 0.39 eV above r²SCAN's, whose gap is 4.29 eV with the supercell's settings. Unless it is said below, a deep level stays put while those edges move, so its depth changes by that edge's shift.", "At the level (+1/0) the electron is localised on a single Nb (one with 6 O neighbours). Its energy is taken from the orbital that it fills, in the distorted cell with that orbital empty, since r²SCAN would spread it out, and moves with the conduction-band bottom from r²SCAN to HSE06.", "At a charge of +1, it has 8 O at 2.19 to 2.41 Å, where La had 8 O at 2.47 to 2.54 Å. At a charge of −1, with two unpaired electrons and 82% of the atoms' spin on two Nb, it has 8 O at 2.09 to 2.57 Å, where La had 8 O at 2.47 to 2.54 Å. At a charge of 0 the defect has the localised electron. 74% of its orbital is on one Nb. The Nb's 6 bonds to O, of 1.87 to 2.69 Å, change by between −0.05 and +0.11 Å.", "At a charge of 0 the defect can capture a hole from the valence-band top, which frees 4.31 eV. The atoms then move, by 2.6 amu^½ Å in mass-weighted distance, and give 0.96 eV to phonons, so the emission peaks at 3.35 eV. Of that relaxation, 0.34 eV is the correction for the cell's size, mostly for the ions' polarisation beyond it. The motion and its forces are only those within the cell. By the forces that set off that motion, the phonons' mean energy is 74 meV, and so the Huang–Rhys factor is 13. That makes the band 0.63 eV wide at half its height in the cold, and 0.66 eV at 300 K. The two states' parabolas cross 2.9 eV up, which is the classical barrier to capture without light. Any error in HSE06's gap passes into these energies. Stiff modes rule the phonons' mean energy, so the Huang–Rhys factor is a lower bound. The hole is taken from its band's edge, though by this method it first traps itself in this crystal, by 0.47 eV, which would lower the zero-phonon line by as much. In our tests in GaN, this method's emission peaks were 0.15 to 0.9 eV too low.", "These further numbers aren't settled. A state at a charge of −2 isn't counted, since this method can't put a further, loosely held electron on the same footing as the trapped first one. If it is counted, then by r²SCAN's own states, at +1, 0, −1 and −2, without the trapped one, (−1/−2) lies 0.18 eV below the conduction-band bottom. A carrier in a wide orbital is counted from its band edge there, and moves with it from r²SCAN to HSE06. The energy of so spread an electron depends on the cell. At its one k-point, the perfect crystal's lowest empty level lies 0.00 eV above the conduction-band bottom.", "At a charge of −1, but for the move of the conduction-band bottom to HSE06's, electrons are bound hardly more deeply than in the perfect crystal, if at all, and may lie on the host. So that charge isn't counted. By this method an electron also traps itself in the perfect crystal, by 0.70 eV, so no more than the rest of its depth binds it to the defect. Whether a charge more negative than 0 is stable isn't known, since that turns on an energy that this method can't give.", "These numbers aren't settled, and are only for information. With the Fermi level at the valence-band top, the formation energy came out at 6.10 eV at a charge of −1. Counted from the valence-band top, the runs put the level (0/−1) at 4.72 eV.", "O₂ is taken as no richer than at 1000 K and 1 bar, and all else is at 0 K. With the Fermi level less than 2.93 eV above the valence-band top its energy is below zero, so it would form until it had pushed the Fermi level back.", "Each charge's spin was chosen in PBEsol, at a k-point that splits degenerate levels, so a higher one may be the true one. Places off the site weren't searched at a charge of +1, and so small an ion may lie lower at one. Only the nearest neighbours are listed, so longer bonds may be left out. In such a compound of Nb, HSE06's gap may be too wide as well as too narrow, and the levels' depths err with it. The edges' error also passes into the formation energies of charged states, and of those with a shallow or localised carrier."]}, "run_times": {"this_property": ["Our DFT code, r²SCAN single point (12 atoms, 60 k-points): 9 s on 4 vCPUs (AMD EPYC).", "Our DFT code, HSE06 single point with band energies (12 atoms, 32 k-points, bands at 6 k-points): 83 s on 16 vCPUs (AMD EPYC).", "Our DFT code, r²SCAN single point with band energies (12 atoms, 128 k-points, bands at 4 k-points): 12 s on 4 vCPUs (AMD EPYC).", "Our DFT code, r²SCAN DFPT Γ-point phonons, permittivity and Born charges with their ground state (12 atoms, 60 k-points, further k-points of its own for the field's response): 13 s on 16 vCPUs (AMD EPYC).", "Our DFT code, r²SCAN DFPT Γ-point phonons with their ground state (12 atoms, 224 k-points): 48 s on 16 vCPUs (Intel Xeon).", "pydefect, finite-size charge corrections, 28 runs: 2 to 4 s each on 4 vCPUs, summing to 65 s.", "Its runs, timed or not, include those on the perfect crystal, and any on an element, but not those behind its hull of competing phases."]}}